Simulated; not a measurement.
{"formula": "LiGeSbF6", "space_group": "P3", "property": "Bader charges", "method": {"name": "r²SCAN+rVV10, with Bader's analysis of the density", "program": "our DFT code", "known_error": "In our tests on over 100 crystals, our DFT code's and VASP's mean charges of an element differed by 0.01 e in the median, and by about 0.3 e at most, in perchlorates, where our DFT code's match a calculation with all the electrons."}, "notes": ["A Bader charge is not an oxidation state: in a salt it's usually smaller, and in an alloy it also counts how the atoms share the space.", "Our own script averages the atoms' charges, and gives any maximum of the density on a bond between two like atoms of a non-metal or metalloid to those atoms.", "The values leave out spin–orbit coupling.", "The remaining notes are on the crystal's structure and ground state.", "The gap of a halide in r²SCAN+rVV10 is typically 25 to 35% too narrow, by our tests.", "With spin–orbit coupling a gap in r²SCAN+rVV10 is usually too narrow, so it needn't be nearer the real one than the gap without."], "values": {"mean_charges_e": {"Li": 0.92, "Ge": 1.53, "Sb": 2.22, "F": -0.78}, "mean_basin_volumes_Å3": {"Li": 3.0, "Ge": 17.1, "Sb": 17.9, "F": 14.2}}, "structure": {"cell": {"a": 5.598, "c": 4.537}, "sites": [["Li", "1a", 0, 0, 0], ["Ge", "1b", "1/3", "2/3", 0.4847], ["Sb", "1c", "2/3", "1/3", 0.0482], ["F", "3d", 0.1313, 0.3593, 0.233], ["F", "3d", 0.3536, 0.2086, 0.7788]], "relaxed_in": "r²SCAN+rVV10", "starting_structure": "a calculated one from the Alexandria database"}, "ground_state": {"method": "r²SCAN+rVV10", "program": "our DFT code", "energy_above_hull_meV_per_atom": 61, "magnetic_order": "none"}, "run_times": {"this_property": ["Our DFT code, r²SCAN+rVV10 single point with Bader charges (9 atoms, 324 k-points): 27 s on 4 vCPUs (Intel Xeon)."]}}